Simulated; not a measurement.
{"formula": "C8H12Cd2O11", "space_group": "P-1", "property": "effective masses", "method": {"name": "r²SCAN+rVV10 without spin–orbit coupling or phonons, as the bare bands' conductivity masses, averaged over each edge's carriers at 300 K", "program": "The DFT code and BoltzTraP2 26.3.1"}, "notes": ["A carrier's mass is the harmonic mean over directions.", "The distance to the next band is the least at one k-point, among the states within 0.1 eV of the edge.", "A density-of-states mass gives the effective density of states at 300 K, and can lie under the conductivity mass where a band isn't parabolic.", "Values are capped at 50 mₑ. A heavier mass is only rough, and the interpolation's noise can make it far too light.", "Coordinates of k are in the reciprocal axes of the conventional cell.", "The remaining notes are on the crystal's structure and ground state.", "The gap in r²SCAN+rVV10 is typically 20 to 30% too narrow, by our tests."], "caution": "Some of these results are doubtful; see the notes after them.", "structure": {"cell": {"a": 7.433, "b": 7.862, "c": 11.613, "alpha": 72.68, "beta": 86.64, "gamma": 66.64}, "sites": [["Cd", "2i", 0.0111, 0.3211, 0.2672], ["Cd", "2i", 0.39, 0.8555, 0.7409], ["H", "2i", 0.0209, 0.1361, 0.6412], ["H", "2i", 0.0821, 0.1252, 0.9033], ["H", "2i", 0.1268, 0.2803, 0.6142], ["H", "2i", 0.2217, 0.3459, 0.9348], ["H", "2i", 0.234, 0.8522, 0.1663], ["H", "2i", 0.3401, 0.8088, 0.0312], ["H", "2i", 0.3661, 0.4394, 0.8662], ["H", "2i", 0.3474, 0.5734, 0.395], ["H", "2i", 0.3935, 0.0654, 0.1037], ["H", "2i", 0.4113, 0.13, 0.8619], ["H", "2i", 0.4308, 0.2576, 0.6536], ["H", "2i", 0.431, 0.2335, 0.5086], ["C", "2i", 0.0102, 0.8053, 0.9329], ["C", "2i", 0.0252, 0.8911, 0.0308], ["C", "2i", 0.2308, 0.7889, 0.0944], ["C", "2i", 0.2575, 0.634, 0.5602], ["C", "2i", 0.2806, 0.5756, 0.1567], ["C", "2i", 0.3127, 0.959, 0.3777], ["C", "2i", 0.4117, 0.5957, 0.4689], ["C", "2i", 0.4776, 0.7627, 0.4226], ["O", "2i", 0.1338, 0.2398, 0.0747], ["O", "2i", 0.1281, 0.566, 0.5691], ["O", "2i", 0.146, 0.5341, 0.2099], ["O", "2i", 0.1398, 0.7855, 0.8573], ["O", "2i", 0.1426, 0.9749, 0.3557], ["O", "2i", 0.1404, 0.1498, 0.6592], ["O", "2i", 0.2762, 0.3794, 0.8562], ["O", "2i", 0.2663, 0.7296, 0.6286], ["O", "2i", 0.3492, 0.1102, 0.3584], ["O", "2i", 0.4553, 0.4575, 0.1526], ["O", "2i", 0.4671, 0.99, 0.8709]], "relaxed_in": "r²SCAN+rVV10", "starting_structure": "a measured one from the Crystallography Open Database"}, "values": {"electron_mass_mₑ": 7.0, "electron_masses_by_direction_mₑ": {"at 10° from b": 3.9, "at 28° from the normal to the bc plane": 9.7, "at 10° from [1−11]": 15}, "electron_density_of_states_mass_mₑ": 5.9, "effective_density_of_conduction_states_at_300_K_per_cm3": 3.6e+20, "conduction_bottom_at": "near k = (0, 0, 0.22)", "distance_to_the_next_conduction_band_eV": 0.0, "hole_mass_mₑ": 5.9, "hole_masses_by_direction_mₑ": {"at 14° from b": 3.2, "at 14° from the normal to the bc plane": 5.3, "normal to the ab plane": "over 50"}, "hole_density_of_states_mass_mₑ": 5.9, "effective_density_of_valence_states_at_300_K_per_cm3": 3.6e+20, "valence_top_at": "zone-boundary point k = (0, 0, 0.5)", "distance_to_the_next_valence_band_eV": 0.02}, "ground_state": {"method": "r²SCAN+rVV10", "program": "dft", "energy_above_hull_meV_per_atom": 87, "magnetic_order": "none"}, "notes_on_the_results": {"notes": ["The valence band comes within 0.02 eV of its top at a point near k = (0, 0, 0.22) too.", "Holes, whose edge lies at the zone-boundary point k = (0, 0, 0.5): 3.23 mₑ at 14° from b, 5.31 at 14° from the normal to the bc plane and 130 normal to the ab plane, with a harmonic mean of 5.94. Their band comes within 0.02 eV of that edge at a point near k = (0, 0, 0.22), where the gap counts as direct. Their density-of-states mass, with all bands and valleys, is 5.86 mₑ. At the edge's own wavevector, the next band lies 0.18 eV lower. Among the states within 0.1 eV of the edge, that vertical distance falls to about 0.02 eV.", "HSE06 puts the conduction bottom at Γ, so the electrons' masses may differ from these.", "HSE06 puts the valence top at Γ, so the holes' masses may differ from these."], "on_the_method": {"known_error": "We have no test on bands as narrow as its electrons' and holes', whose masses depend strongly on the functional, and whose real carriers often hop as small polarons."}}, "run_times": {"this_property": ["r²SCAN+rVV10 single point with band energies, 7 runs (66 atoms, 18 k-points): from 7 s (bands at 2 k-points) to 76 s (bands at 320 k-points) on 16 vCPUs (AMD EPYC), summing to 4.5 min.", "BoltzTraP2, band interpolation and Boltzmann transport (66 atoms, 10 bands, 440 irreducible k-points): 27 s on 4 vCPUs (AMD EPYC).", "Together these used 75 vCPU-minutes."]}}